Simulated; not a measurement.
{"formula": "Y2Fe3", "space_group": "Cmce", "property": "plasma frequency and Fermi velocity", "method": {"name": "r²SCAN", "program": "The DFT code and BoltzTraP2 26.3.1", "known_error": "In our tests on 28 metals, its plasma frequencies missed the measured ones by 13% in the median and were mostly too high, most of all in the magnets Fe and FeSn, at 1.7 and 2.6 times the measured."}, "notes": ["BoltzTraP2 interpolated the bands from 1701 irreducible k-points. The sums over the Fermi surface are at 300 K, without spin–orbit coupling. The plasma frequency is Drude's, unscreened. All electrons are taken to have one mean free path λ, which isn't calculated. Correlations that make electrons heavier are left out.", "These are the figures of the magnetic order that is given, and can change much with that order.", "The remaining notes are on the crystal's structure and ground state.", "r²SCAN puts the magnetic metals Cr, Fe and Co too low in energy beside many of their compounds, so one that has been made can seem unstable, most of all where that element is among its competing phases.", "r²SCAN can give a metal moments that are too large, or that the real one lacks, and can choose the wrong order."], "structure": {"cell": {"a": 4.958, "b": 9.961, "c": 7.711}, "sites": [["Y", "8f", 0, 0.1549, 0.4044], ["Fe", "4a", 0, 0, 0], ["Fe", "8e", 0.25, 0.4137, 0.25]], "relaxed_in": "r²SCAN", "starting_structure": "a calculated one from the Open Quantum Materials Database"}, "values": {"plasma_frequency_eV": 1.79, "rms_fermi_velocity_1e5_m_per_s": 1.82, "resistivity_times_mean_free_path_1e-16_ohm_m2": 30.6, "lowest_plasma_frequency_eV": 0.91, "highest_plasma_frequency_eV": 2.12, "resistivity_times_mean_free_path_along_best_axis_1e-16_ohm_m2": 22.5, "resistivity_times_mean_free_path_along_worst_axis_1e-16_ohm_m2": 86.9}, "ground_state": {"method": "r²SCAN", "program": "dft", "energy_above_hull_meV_per_atom": 110, "magnetic_order": "antiferromagnetic"}, "notes_on_the_results": {"notes": ["The plasma frequency is 2.12 eV along c, 2.08 along a and 0.91 along b, with a root mean square of 1.79. On their own k-mesh, these sums have 0.71 states per eV and atom at the Fermi level.", "The resistivity times λ is 22.5 × 10⁻¹⁶ Ω m² along c, 23.7 along a and 86.9 along b, with a harmonic mean of 30.6."]}, "run_times": {"this_property": ["r²SCAN single point with band energies, 15 runs (20 atoms, 240 k-points, spin-polarised): from 25 s (bands at 45 k-points) to 1.9 min (bands at 320 k-points) on 16 vCPUs (AMD EPYC), summing to 20 min.", "BoltzTraP2, band interpolation and Boltzmann transport, 5 runs (20 atoms, 28 bands): from 4 s (45 irreducible k-points) to 20 s (1,701 irreducible k-points) on 4 vCPUs (Intel Xeon), summing to 39 s.", "Together these used 5.3 vCPU-hours."]}}